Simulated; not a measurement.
{"formula": "La3YMg", "space_group": "C2/m", "property": "magnetic ground state among collinear orders", "method": {"name": "r²SCAN", "program": "dft", "known_error": "On metals with no moment on V to Ni or in an f shell in our tests, it told rightly whether a magnet has a net moment or is an antiferromagnet in 4 of 7, gave moments to 7 of 18 that have no magnetic order, and made weak magnets' moments several times too large. Its competing phases and elements may have used any of our builds. Put on one zero, their energies agreed within 0.13 meV per atom in nine of ten, but about one magnetic run in fifty ended in another state."}, "notes": ["The moments are spins alone, and a site's is that within a sphere whose radius is about 0.4 of its atom's shortest bond.", "A label such as La1 counts that element's sites, in the structure's order.", "r²SCAN can give a metal moments that are too large, or that the real one lacks, and can choose the wrong order."], "caution": "Some of these results are doubtful; see the notes after them.", "structure": {"cell": {"a": 11.82, "b": 5.51, "c": 10.666, "beta": 96.8}, "sites": [["La", "4i", 0.088, 0, 0.3763], ["La", "4i", 0.1548, 0, 0.0511], ["La", "4i", 0.2305, 0, 0.7236], ["Y", "4i", 0.4674, 0, 0.1592], ["Mg", "4i", 0.3802, 0, 0.4424]], "relaxed_in": "r²SCAN", "starting_structure": "a calculated one from the Alexandria database"}, "values": {"magnetic_order": "ferromagnetic", "kind_of_order_is_decided_in_this_method": true, "net_moment_μB_per_formula_unit": 0.22, "magnetisation_T": 0.015, "site_moments_μB": {"La1": 0.07, "La3": -0.05, "Y": 0.13}, "spin_polarisation_at_fermi_level_percent": -5, "list_of_orders": [{"order": "parallel spins", "energy_meV_per_magnetic_atom": 0}, {"order": "no moments", "energy_meV_per_magnetic_atom": 33}]}, "ground_state": {"method": "r²SCAN", "program": "dft", "energy_above_hull_meV_per_atom": 46}, "notes_on_the_results": {"notes": ["By their coarse meshes of k-points, the list's energies can be several meV off.", "The polarisation is averaged over about 0.1 eV, and is negative since it favours the minority spin.", "This is the lowest state found from nine collinear starts. The list's distances and energies, per magnetic atom, are from rougher runs with fewer k-points, on the structure relaxed from parallel spins. With the two compared states relaxed and with the full k-points, the best other state lies 28 meV per magnetic atom higher. The atoms that count as magnetic here are 1/3 of the La and all of the Y."]}}